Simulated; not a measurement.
{"fragment": "MoCl5", "formula": "MoCl5", "covered_by": "H*, 6 in the cell, or 5.3 a nm²", "face": "Mo(110)", "about": "Part of a network of reactions for the thermal atomic layer deposition of Mo on itself. The slab was cut from the crystal at rev-vdW-DF2's lattice (a = 3.149 Å), and is 6.7 Å thick, with its lowest 50% of atoms held. In rev-vdW-DF2's tests of this slab with Cl, CO and an adatom, a finer k-mesh than the energies' moved an energy of adsorption by up to 0.03 eV (1.5%), a wider cell (where the site was the same) by 0.02 eV (0.8%), and more held layers by 0.02 eV (0.9%), where the percentages are of those energies' mean size. ", "method": "Plane-wave PAW DFT in our DFT code. rev-vdW-DF2 made the structures and vibrations, from starts that learned potentials proposed, and r²SCAN+rVV10, optB88-vdW and RPBE are single points on those structures. optB88-vdW is close kin to rev-vdW-DF2, so their agreement shows little. RPBE has no dispersion, so it binds large fragments too weakly, to the slab and to each other. A star marks what is adsorbed. Energies are electronic, with no zero-point energy unless they say so. PET-MAD ran with D3 dispersion. The slab is Mo64, with its lowest 32 atoms held, in a cell of 1.12 nm² by 25 Å, with a dipole correction. Its k-mesh is 2×2 shifted for structures and 3×3 for energies, which are extrapolated from a Gaussian smearing of 0.2 eV. Each energy had a search for lower electronic states. rev-vdW-DF2's also tested for a magnet, and the other methods have spin only where it found one. In a bond or a structure the slab's atoms are marked (s) and the layer's (l), and z is from the slab's highest atom under the layer alone. Atoms count as bonded within 1.22 times the sum of their covalent radii plus 0.1 Å, and hollows of different stacking aren't told apart. Wavenumbers are with the slab held still, so by the reduced mass the stretch of a bond to one of its atoms is too low, by up to about half where that atom is much the lighter. The layer is held still too, so the stretch of a heavy atom's bond to one of its light atoms can be several times too low. The layer's copies are spectators, and whatever the equation names is added to them. Every structure has that same count, which stay whole on the slab but are arranged anew, and its energy is taken against the layer alone, as its own search arranged it, which needn't be the lowest way. What is added can squeeze the spectators into the rest of a small cell, which can cost more than on a wide face at this coverage. Only a metal atom that is added, bare or in a complex, may bond to spectators, and not if one of its ligands is their like. Any other bond to one counts as another species, and so as another step. Whether such a layer would form, or last at a process's temperature, isn't tested here.", "the_layer_alone_in_rev-vdW-DF2": {"copies_by_their_bonds": {"H to 3 Mo": 6}}, "known_errors": ["Against 9 binding energies of H, O and small molecules on Ru, Rh and Ir, derived from measurements, the mean absolute error was 0.33 eV (29% of the mean size) in rev-vdW-DF2, 0.49 (43%) in r²SCAN+rVV10, 0.33 (29%) in optB88-vdW and 0.29 (25%) in RPBE. In rev-vdW-DF2, all of them were too strong. RPBE's error is mostly that of NH₃ and two alkanes, which it binds too weakly or not at all. In rev-vdW-DF2, 7 differences between them of over 0.2 eV (0.61 on average) were 25% off, and 100% had the right sign. So rev-vdW-DF2 missed our pass mark (0.2 eV and 25%, with differences under 50% off and 85% right in sign). Trends between faces are barely tested. No measured case had a halogen, a precursor or a large ligand, or was on Mo or a compound.", "In all 26 whole reactions that were checked against tabulated enthalpies (of metal halides, carbonyls and RuO₄), all four methods put the way from the gaseous precursor to the film too far uphill, by a mean 1.6 to 1.9 eV a molecule (47% to 57% of the mean size). Their spread doesn't show this error, and how it's shared among the steps is unknown.", "That check is of clean faces. Among spectators only two values were checked, water's binding among O on Ru and CO's barrier to burning among O on Rh (with 0.44 of a layer, against the measured 0.5), and the mean absolute error was 0.18 eV (20% of the mean size) in rev-vdW-DF2, 0.33 (37%) in r²SCAN+rVV10, 0.18 (21%) in optB88-vdW and 0.27 (30%) in RPBE. These are too few for a pass.", "A lower arrangement may exist. A fragment that is no step's reactant has seldom had such a start.", "Of 161 random states and tops on covered faces, a search twice as long from another seed found one lower by over 0.1 eV for 29 (18%), by 1.12 eV at most, and only a higher one for 25. It found one for 1 of the 2 that had none.", "In 14 random cases with no spin in the narrower cells, VASP's r²SCAN+rVV10 gave the saddles' heights over their two ends within 0.008 eV of this program's on average (1.0% of their mean size), and 0.04 eV at worst."], "search": "The learned potential PET-MAD relaxed 56 starts, and then 32 changes to the lowest. The starts brought the free molecule down onto the layer or into a hole in it, or took its poses from the clean face, so a lower form may lie behind a barrier. Some were set aside, as it broke up (22 starts). Another learned potential relaxed the lowest again. DFT relaxed 5 of the proposed structures. The given state is from one that was taken from the path of a step.", "reaction": "MoCl5(g) → MoCl5*", "its_energy_eV": {"covered": {"rev-vdW-DF2": -6.39, "r²SCAN+rVV10": -6.93, "optB88-vdW": -6.26, "RPBE": -4.13, "range": "2.80 eV, 47% of their mean size (0.67 eV without RPBE)", "signs": "agree"}}, "in_rev-vdW-DF2": {"bonded": "Mo to 4 Mo; Cl to 2 Mo (×3); Cl to 3 Mo", "bonds_to_the_slab_Å": {"Mo1–Mo(s)": [2.55, 2.73, 2.73, 3.29], "Cl2–Mo(s)": [2.56, 2.57], "Cl3–Mo(s)": [2.5, 2.72], "Cl4–Mo(s)": [2.56, 2.58, 2.62], "Cl5–Mo(s)": [2.57, 2.62]}, "own_bonds_Å": {"Mo1–Cl2": 2.61, "Mo1–Cl3": 2.42, "Mo1–Cl4": 2.82, "Mo1–Cl5": 2.54, "Mo1–Cl6": 2.36}, "bader_charge_e": -1.8, "bader_charges_e": {"Mo1": 0.95, "Cl2": -0.56, "Cl3": -0.54, "Cl4": -0.57, "Cl5": -0.54, "Cl6": -0.55}, "work_function_eV": {"the_layer_alone": 4.86, "with_it": 5.42}, "wavenumbers_cm-1": "56 66 70 72 97 117 127 153 159 160 184 206 224 226 233 242 284 345", "to_the_nearest_spectators_Å": ["Cl4–H(l) 2.90", "Cl5–H(l) 3.00", "Cl5–H(l) 3.02"], "structure_Å": "Mo1 0.00 0.00 2.05; Cl2 -2.34 -1.15 2.18; Cl3 -0.87 2.25 2.22; Cl4 1.23 -2.54 1.97; Cl5 2.16 1.31 2.27; Cl6 0.18 -0.44 4.36; Mo(s) -1.11 -0.91 -0.06; Mo(s) -1.91 1.73 0.00; Mo(s) 1.63 -0.83 0.02; Mo(s) 0.81 1.77 0.13; Mo(s) -3.76 -0.80 0.07; Mo(s) -0.17 -3.43 -0.01; Mo(s) 2.63 -3.42 0.02; Mo(s) 3.48 1.69 0.03; H(l) 2.22 -5.11 1.06; H(l) 3.92 3.40 1.02; H(l) 4.87 0.83 1.03"}, "notes": ["So that value says nothing of the layer's effect, and isn't given."], "doubts": ["Some of these results are doubtful; see the notes after them."], "notes_on_the_results": {"doubts": ["On PET-MAD 22 of 56 starts of MoCl5* broke up, so it may split where it reaches the slab, as most of those starts put it in a ready hole in the layer. Its state is only the lowest that stayed whole."]}, "run_times": ["a search for a fragment's layers with the learned potential PET-MAD (90 atoms): 822 s on 16 vCPUs (AMD EPYC).", "anneals by molecular dynamics, and relaxations with a learned potential, and not DFT (70 atoms): 67 s on one shared H100.", "relaxations with a learned potential, and not DFT, 2 runs (70 to 76 atoms): 1 s each on one shared H100.", "rev-vdW-DF2 relaxation of a slab in our DFT code, 9 runs (70 to 76 atoms): 33 to 110 s each on 16 vCPUs (AMD EPYC).", "rev-vdW-DF2 single point on a slab in our DFT code, with a search for lower electronic states, 7 runs (70 to 76 atoms): 22 to 386 s each on 16 vCPUs (AMD EPYC).", "a search for a fragment's poses with the learned potential PET-MAD (70 atoms): 334 s on 16 vCPUs (AMD EPYC).", "a search for a fragment's poses among spectators with the learned potential PET-MAD, 2 runs (76 atoms): 364 to 527 s each on 16 vCPUs (AMD EPYC).", "r²SCAN+rVV10 single point on a slab in our DFT code, with a search for lower electronic states, 4 runs (70 to 76 atoms): 117 to 329 s each on 16 vCPUs (AMD EPYC).", "optB88-vdW single point on a slab in our DFT code, with a search for lower electronic states, 4 runs (70 to 76 atoms): 33 to 249 s each on 16 vCPUs (AMD EPYC).", "RPBE single point on a slab in our DFT code, with a search for lower electronic states, 4 runs (70 to 76 atoms): 31 to 183 s each on 16 vCPUs (AMD EPYC).", "rev-vdW-DF2 force constants of an adsorbate by finite differences in our DFT code (76 atoms): 700 s on 16 vCPUs (AMD EPYC).", "rev-vdW-DF2 relaxation with a molecule's height held in our DFT code, with the learned potential PET-MAD choosing the steps (76 atoms): 556 s on 16 vCPUs (AMD EPYC)."]}